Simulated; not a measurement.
{"formula": "Fe3(AsO4)2(O2)4", "space_group": "P1", "property": "magnetic ground state among collinear orders", "method": {"name": "r²SCAN+U (U = 2.5 eV on Fe)", "program": "dft", "known_error": "On oxides and halides with a U in our tests, it told rightly whether a magnet has a net moment or is an antiferromagnet in 158 of 184, missed measured ordered moments by 0.3 μB on average, and gave an order to 10 of 11 that really have none. Its competing phases and elements may have used any of our builds. Put on one zero, their energies agreed within 0.13 meV per atom in nine of ten, but about one magnetic run in fifty ended in another state."}, "notes": ["The moments are spins alone, and a site's is that within a sphere whose radius is about 0.4 of its atom's shortest bond.", "A label such as Fe3 counts that element's sites, in the structure's order.", "In our tests on oxides, the gap in r²SCAN with a U missed measured ones by 0.5 eV on average, and was about as often too wide as too narrow."], "caution": "Some of these results are doubtful; see the notes after them.", "values": {"magnetic_order": "antiferromagnetic", "kind_of_order_is_decided_in_this_method": true, "net_moment_μB_per_formula_unit": 0.0, "site_moments_μB": {"Fe3": [3.67, -3.67], "Fe1": [3.85, -3.85], "Fe2": [3.83, -3.83], "O14": [0.33, -0.33], "O7": [0.36, -0.36], "O16": [0.09, -0.09], "O5": [0.09, -0.09], "O13": [0.08, -0.08], "O8": [0.07, -0.07], "O10": [0.09, -0.09], "O11": [0.09, -0.09], "O12": [0.48, -0.48], "O9": [0.47, -0.47], "O15": [0.03, -0.03], "O2": [0.56, -0.56], "O1": [0.48, -0.48], "O4": [0.56, -0.56], "O3": [0.47, -0.47]}, "list_of_orders": [{"order": "the ground state's order (spins opposed in all of the Fe1–Fe2 pairs at 3.03 Å, all of the Fe1–Fe3 pairs at 4.23 Å, all of the Fe2–Fe3 pairs at 4.34 Å and none of the Fe3–Fe3 pairs at 4.71 Å)", "energy_meV_per_magnetic_atom": -46}, {"order": "spins opposed in none of the Fe1–Fe2 pairs at 3.03 Å, all of the Fe1–Fe3 pairs at 4.23 Å, all of the Fe2–Fe3 pairs at 4.34 Å and none of the Fe3–Fe3 pairs at 4.71 Å", "energy_meV_per_magnetic_atom": -42}, {"order": "the same order of the metal spins, with other directions of the spins on O (a net 2.0 μB per formula unit)", "energy_meV_per_magnetic_atom": -39}, {"order": "parallel spins on Fe3, Fe1 and Fe2 with O2 and O4 opposed", "energy_meV_per_magnetic_atom": 0}]}, "structure": {"cell": {"a": 4.714, "b": 7.963, "c": 8.024, "alpha": 81.49, "beta": 77.19, "gamma": 75.34}, "sites": [["Fe", "1a", 0, 0, 0], ["Fe", "1a", 0.227, 0.7019, 0.774], ["Fe", "1a", 0.6902, 0.35, 0.3851], ["As", "1a", 0.5722, 0.0124, 0.7049], ["As", "1a", 0.6532, 0.6912, 0.0702], ["O", "1a", 0.0057, 0.4214, 0.4777], ["O", "1a", 0.0748, 0.7922, 0.4335], ["O", "1a", 0.1563, 0.3267, 0.3555], ["O", "1a", 0.1611, 0.9131, 0.3471], ["O", "1a", 0.3028, 0.1123, 0.858], ["O", "1a", 0.3294, 0.766, 0.9901], ["O", "1a", 0.4125, 0.5068, 0.6139], ["O", "1a", 0.4982, 0.8396, 0.6395], ["O", "1a", 0.5327, 0.4628, 0.7505], ["O", "1a", 0.5744, 0.5501, 0.2405], ["O", "1a", 0.6468, 0.1512, 0.5326], ["O", "1a", 0.6799, 0.2334, 0.0428], ["O", "1a", 0.7304, 0.8624, 0.1372], ["O", "1a", 0.8391, 0.1943, 0.1638], ["O", "1a", 0.8955, 0.9392, 0.7861], ["O", "1a", 0.9205, 0.5921, 0.9159]], "relaxed_in": "r²SCAN+U (U = 2.5 eV on Fe)", "starting_structure": "a calculated one from the Alexandria database"}, "ground_state": {"method": "r²SCAN+U", "program": "dft", "energy_above_hull_meV_per_atom": 137}, "notes_on_the_results": {"notes": ["By their coarse meshes of k-points, the list's energies can be several meV off.", "The crystal's relaxation began in space group P-1 with 21 atoms in the primitive cell, and didn't keep that symmetry.", "The crystal holds O₂ or O₃ units that are hardly reduced. They gain from oxygen's fitted energy without having reacted, so it looks more stable than it is.", "Spins are opposed in all of the Fe1–Fe2 pairs at 3.03 Å and in all of the Fe1–Fe3 pairs at 4.23 Å. The spins form alternating (001) layers, 1.8 to 3.0 Å apart. The pairs that O bridges at over 140° are Fe–O–Fe at 4.23 Å (166°) and 4.34 Å (163°), all opposed.", "This is the lowest state found from 89 collinear starts. The list's distances and energies, per Fe, are from rougher runs with fewer k-points, on one structure close to the final one. With the two compared states relaxed and with the full k-points, this state lies 41 meV per Fe below the state whose large Fe spins are parallel. Spins are opposed in some of the contacts between its O₂ radicals and their nearest Fe atoms, at 2.03 to 2.99 Å. In the list, each spin on O was started as it lies to its nearest metal spin in this state, unless it has other directions. The list leaves out further states.", "Parallel spins end 435 meV per Fe lower from a later start than from their first one, which may come from another structure, other moments or another filling of the orbitals."]}}